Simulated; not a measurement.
{"compound": "SeOF2", "formula": "F2OSe", "g_per_mol": 133.0, "smiles": "O=[Se](F)F", "crystal": "The start is a measured structure (Dewan and Edwards, 1976, Journal of the Chemical Society. Dalton Transactions, Inorganic Chemistry (1972-) 1976 2433; COD 4031233). As it's used here, it's in Pca2_1 and is made of molecules, with 4 F2OSe in a primitive cell.", "method": "Plane-wave PAW DFT in VASP 6.6.1, at 520 eV, without spin–orbit coupling. rev-vdW-DF2 relaxed the crystal, with its cell and in its starting symmetry unless a mode at Γ proved clearly unstable, and the free molecule. r²SCAN-D4, r²SCAN+rVV10 and, in all but the dearest crystals, PBE0-D4 are single points on those structures. The compound is taken to stay this crystal and to evaporate whole: melting, other crystal forms, the loss of a ligand and decomposition weren't calculated, so a value doesn't show that it can be sublimed. Each molecule is in a cube that keeps it over 9 Å from its images, with a dipole correction. The crystal's k-mesh is 3×3×2 for its energies, in a primitive cell of 5.5×6.1×7.6 Å. PBE0's exact exchange is cut off at 7 Å in both phases. No larger or smaller molecule was tried in the vapour. Every method shares rev-vdW-DF2's harmonic vibrations. The crystal has no thermal expansion or disorder, which overstates the entropy of sublimation and the pressure. The gas is ideal, with one conformer and any mirror image. Above its melting point the real pressure is the liquid's, which is lower. The vibrations come from finite differences, of 0.007 Å in the gas and 0.007 Å in the crystal, in a cell of 64 atoms at one k-point, with Phonopy and no dipole–dipole correction. Imaginary modes count as real, and none as under 8 cm⁻¹.", "known_errors": ["In a check against measurements, rev-vdW-DF2 met our marks for enthalpies and temperatures, but missed our mark for changes between like compounds. They're mostly halides, carbonyls, cyclopentadienyls and β-diketonates, with no amide or alkoxide. Some vibrations, single points and gases' shapes were redone after its first scores.", "On 69 measured crystals the enthalpy's mean error was 13% in rev-vdW-DF2, 13% in r²SCAN-D4, 19% in r²SCAN+rVV10 and 11% in PBE0-D4, with biases of +8%, +3%, +17% and +3%. Part of that is the measurements', as two of one compound differ by 13% on average, in the 39 that have several. In rev-vdW-DF2 the change between 92 like pairs was off by 14 kJ/mol (81% of its mean size), with the right sign in 40 of the 53 changes of 10 kJ/mol or more.", "On 29, the kelvins at which a measured pressure is reached were off by 8%, 12%, 8% and 12%, in that order of methods, and the pressures by a mean 1.0, 1.6, 1.0 and 1.7 powers of ten. For the 16 metal-organics, hypothetical packings included, log10 of the calculated pressure over the measured one averaged +1.2, +1.9, +0.1 and +2.4, and 9 M(acac)3's entropies of sublimation were 12 to 20% too high, which r²SCAN+rVV10's high enthalpies offset.", "Hypothetical packings were off by 24% in 25 enthalpies and 15% in 6 temperatures, in rev-vdW-DF2. The worst temperature, ZrBr4's, was off by -44%.", "A second DFT program, our DFT code, repeated 44 early crystals' static energies on the same structures. It differed by a mean 1.5% in r²SCAN+rVV10, but was always lower in rev-vdW-DF2: by 4 to 7% for compounds with carbon, and by up to 18% for halides.", "In small crystals, 680 eV (six tested) or finer grids (five) moved the static energies by 0.6% at most. Another 3 Å on the least vacuum and the mesh's least repeat (eleven) moved them by up to 0.3%, or 2% in SbI3. A larger cell for the vibrations moved six crystals' entropies by up to 1.6%, and their lowest optical modes by up to 7%, but in 39 whose first cell had forces of over 0.04 eV/Å it moved the entropy by up to 6%, and in 17 of those a low mode by 10 to 58%. ", "For a random 30 early molecules of over 35 atoms, a longer search of the gas's shapes, from another seed, gained at most 0.6 kJ/mol (0.3% of the static energy). "], "spin": {"net_unpaired_electrons": "0", "about": "No other spin of the crystal's own molecule was calculated."}, "sublimation": [{"change": "SeOF2, crystal → SeOF2, gas", "static_energy_kJ_per_mol": {"rev-vdW-DF2": 66.7, "r²SCAN-D4": 71.8, "r²SCAN+rVV10": 77.0, "PBE0-D4": 73.3, "range": "10.3 kJ/mol, 14% of their mean size"}, "enthalpy_at_298_K_kJ_per_mol": {"rev-vdW-DF2": 62.0, "r²SCAN-D4": 67.1, "r²SCAN+rVV10": 72.3, "PBE0-D4": 68.6, "range": "10.3 kJ/mol, 15% of their mean size"}, "entropy_at_298_K_and_1_bar_J_per_mol_K": 180, "zero_point_change_kJ_per_mol": -3.0}], "vapour_pressure_over_the_crystal": {"°C": [-50, 0, 25, 50], "log10_Pa": {"rev-vdW-DF2": [-0.1, 2.5, 3.5, 4.4], "r²SCAN-D4": [-1.3, 1.6, 2.7, 3.6], "r²SCAN+rVV10": [-2.5, 0.6, 1.7, 2.7], "PBE0-D4": [-1.7, 1.3, 2.4, 3.3], "range": [2.4, 1.9, 1.8, 1.7]}, "K_at_which_it_is_133_Pa_(1_Torr)": {"rev-vdW-DF2": 264, "r²SCAN-D4": 285, "r²SCAN+rVV10": 307, "PBE0-D4": 292, "range": "43 K, 15% of their mean size"}}, "parts_of_the_first_static_energy_kJ_per_mol": {"parting_the_rigid_molecules_in_rev-vdW-DF2": 76.6, "their_relaxing_in_the_gas_in_rev-vdW-DF2": -9.9, "the_D4_term_of_r²SCAN-D4": 18.5, "the_D4_term_of_PBE0-D4": 39.5}, "in_rev-vdW-DF2": {"mean_bonds_Å": {"measured": {"Se–O": 1.616, "Se–F": 1.701}, "relaxed_crystal": {"Se–O": 1.645, "Se–F": 1.783}, "gas": {"Se–O": 1.604, "Se–F": 1.788}}, "crystal": {"density_g_per_cm3": 3.453, "short_contacts_between_molecules_Å": {"Se···O": 2.59, "Se···F": 2.89, "F···F": 2.85}, "lowest_optical_modes_at_Γ_cm-1": "38 49 57 63 64 73 75 84 85 86 98 110", "space_group": "Pca2_1", "hall_symbol": "P 2c -2ac", "cell_Å_and_degrees": [5.506, 7.6, 6.112, 90.0, 90.0, 90.0], "fractional_sites": "Se 0.9594 0.1864 0.7529; F 0.8349 0.3962 0.6980; F 0.1276 0.2728 0.9811; O 0.7347 0.0920 0.8860"}, "gas": {"SeOF2": {"search": "The learned potential OrbMol-v2 relaxed 8 shaken starts, with any groups turned, and no other isomer tried. DFT relaxed the shape that it has in the crystal's start, and the potential's lowest. They ended within 0.3 kJ/mol.", "dipole_D": 2.81, "symmetry_within_0.3_Å": {"symmetry_number": 1}, "lowest_modes_cm-1": "226 265 321 580 613 998", "structure_Å": "Se -0.059 -0.287 -0.154; F -0.408 0.051 1.567; F -0.643 1.313 -0.697; O 1.538 -0.202 -0.273"}}}, "doubts": ["Some of these results are doubtful; see the notes after them."], "notes_on_the_results": {"doubts": ["In the relaxed crystal Se–F is over 4% from the measured length, so the spin, the functional or the measured structure may be wrong."]}, "run_times": ["r²SCAN single point on a molecule, to choose its spin, in VASP (4 atoms): 41 s on 16 vCPUs (AMD EPYC).", "rev-vdW-DF2 relaxation of a crystal and its cell in VASP (16 atoms): 129 s on 16 vCPUs (Intel Xeon).", "rev-vdW-DF2 force constants of a crystal by finite differences in VASP (64 atoms): 2,168 s on 16 vCPUs (Intel Xeon).", "phonons and free energies from the force constants, in Phonopy (16 atoms): 2 s on 4 vCPUs (Intel Xeon).", "single points on a crystal, up to r²SCAN+rVV10, in VASP (16 atoms): 41 s on 16 vCPUs (AMD EPYC).", "single points on a crystal, up to PBE0, in VASP (16 atoms): 407 s on 16 vCPUs (AMD EPYC).", "rev-vdW-DF2 single point on a molecule in its crystal's shape, in VASP (4 atoms): 63 s on 16 vCPUs (AMD EPYC).", "a search of a molecule's shapes, with the learned potential OrbMol-v2 (4 atoms): 12 s on 8 vCPUs (AMD EPYC).", "rev-vdW-DF2 relaxation of a molecule in VASP, 2 runs (4 atoms): 222 to 291 s each on 16 vCPUs (AMD EPYC, Intel Xeon).", "rev-vdW-DF2 force constants of a molecule by finite differences in VASP (4 atoms): 496 s on 16 vCPUs (Intel Xeon).", "single points on a molecule, up to r²SCAN+rVV10, in VASP (4 atoms): 161 s on 16 vCPUs (AMD EPYC).", "single points on a molecule, up to PBE0, in VASP (4 atoms): 63 s on 16 vCPUs (AMD EPYC)."]}